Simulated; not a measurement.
{"material": "A free film of rutile (P4₂/mnm) TiO2 with (100) faces, 8 layers of cations thick, at its crystal's own lattice, bare", "series": ["A free film of rutile (P4₂/mnm) TiO2 with (100) faces, at its crystal's own lattice, bare. What changes is the thickness.", "A free film of a compound in the phase rutile (P4₂/mnm) with (100) faces, 8 layers of cations thick, at its crystal's own lattice, bare. What changes is the compound."], "method": "Plane-wave PAW DFT in VASP 6.6.1, with static nuclei and a 600 eV cutoff, on a neutral periodic film of Ti8O16 with 14 Å of vacuum and a dipole correction. It was cut from the crystal's r²SCAN+rVV10 structure (indexed on a cell of 4.584, 4.584 and 2.951 Å at 90.0°, 90.0° and 90.0°), with a face of 2.951 × 4.584 Å at 90.0°. Energies are on a 3×2 k-mesh that is shifted off Γ. Levels are on a 4×4 one with Γ, which can miss a band's edge, and so are HSE06's energies, as differences from r²SCAN+rVV10's. One-shot HSE06 is HSE06's energy and levels on r²SCAN+rVV10's orbitals, without self-consistency. There is no vibrational energy, substrate or electrode. The learned potential PET-MAD, with an electrostatic term of ours, relaxed 101 arrangements of a face on 1 cut between the layers of cations, with the inside held, and then 10 whole films. With its steps, r²SCAN+rVV10 relaxed 1 structure. No larger cell was searched, and no other phase unless the film fell into it. Every atom was free, with no symmetry. The other functionals' values are single points on that structure and on its crystal's. By our own marks, a film keeps its phase if at most a twentieth of its middle layers' bonds break, as few are new, and as vectors they lie within 0.35 Å of the crystal's on average. A bond that moves by over 1.2 Å counts as broken.", "known_errors": ["r²SCAN+rVV10's bare surface energies, as means over Wulff shapes, against 17 measured on oxides, nearly all by calorimetry on powders: 28% off on average (our mark is 25%), and 7 are too large in size; the changes between them are 79% off (mark 50%), and 37 of 49 go the right way. This missed our marks. The measurements disagree too: monoclinic ZrO2 has 3.45 J/m² by its heat of solution (Radha et al., 2009), and 1.93 by that of adsorbing water (Drazin and Castro, 2015).", "r²SCAN+rVV10's shifts of the outer atoms, against 18 from diffraction on TiO2, Al2O3, MgO and ZnO: 64% off on average (our mark is 40%), and 12 are too large in size; 16 of 18 have the right sign. This missed our marks.", "The crystals' ionisation energies in HSE06, one-shot or self-consistent, against 9 from photoemission on oxides and GaN: 7% off on average (our mark is 10%), and 3 are too large in size; the changes between them are 71% off (mark 50%), and 24 of 27 go the right way. This missed our marks.", "A search with twice the effort, from another seed, found a lower form, by over 0.02 J/m², in 0 of 40 bare films that keep their phase. The largest gain was 0.00 J/m², or 0% of their mean surface energy.", "The records give the forms so found, but a film with no such start may have missed as much.", "In PBEsol, Quantum ESPRESSO's energies for each area differ from VASP's by 1.1% on average, in 82 of our bare films.", "On average over the 83 of our bare TiO2 films that had both, one-shot HSE06 differs from self-consistent HSE06 by 1.2% in the energy for each area, -0.04 eV (-0.4%) in the ionisation energy and +0.40 eV (+10.1%) in the gap.", "All these functionals put the anatase, brookite and α-PbO₂-type crystals under rutile, but calorimetry has the first two 27 and 7 meV per cation over it (Ranade et al., 2002), so comparisons of TiO2's phases are biased against rutile."], "thickness_at_the_crystal's_density_nm": 1.83, "r²SCAN+rVV10_phase": "Of the 30 bonds that its middle has as cut, it has broken 0, and it has made 0 new. As vectors they lie 0.08 Å from the crystal's. The coordination there is 5.9. So it keeps its phase.", "energies": {"about": "The film's energy over that of its crystal, for the area of its two faces, so it's their mean.", "surface_energy_J_per_m2": {"r²SCAN+rVV10": 1.168, "r²SCAN": 0.923, "PBEsol": 0.816, "LDA": 1.076, "one-shot HSE06": 0.755, "HSE06": 0.768, "spread_as_percent_of_the_main_value": 35}, "the_compound's_usual_phase": "rutile (P4₂/mnm)", "the_film's_energy_over_that_phase's_crystal_meV_per_cation": {"r²SCAN+rVV10": 246.5, "r²SCAN": 194.9, "PBEsol": 172.3, "LDA": 227.2, "one-shot HSE06": 159.4, "HSE06": 162.0}}, "r²SCAN+rVV10_stress": {"about": "The film's stress beyond its crystal's, as the mean of its two faces. It's positive where a face would shrink, and x is along the cell's first axis.", "surface_stress_N_per_m": {"xx": 1.62, "yy": -1.53, "xy": 0.06}}, "levels_eV": {"the_top's_vacuum_over_the_bottom's": {"r²SCAN+rVV10": -0.01, "r²SCAN": -0.01, "PBEsol": -0.01, "LDA": -0.01, "HSE06": -0.01}, "about_the_edges": "Against the vacuum beside each face. The film's own edges are its last filled and first empty levels, wherever in the film they lie. The crystal's edges are those of the bulk, placed by the mean potential at the middle layers' cations, so they leave out surface states and confinement.", "the_film's_own_edges": {"r²SCAN+rVV10": {"top": {"ionisation_energy": 7.82, "electron_affinity": 5.4}, "bottom": {"ionisation_energy": 7.84, "electron_affinity": 5.41}, "gap": 2.43}, "one-shot HSE06": {"top": {"ionisation_energy": 8.51, "electron_affinity": 4.48}, "bottom": {"ionisation_energy": 8.53, "electron_affinity": 4.5}, "gap": 4.03}, "HSE06": {"top": {"ionisation_energy": 8.58, "electron_affinity": 4.97}, "bottom": {"ionisation_energy": 8.6, "electron_affinity": 4.99}, "gap": 3.61}}, "the_crystal's_edges": {"r²SCAN+rVV10": {"top": {"ionisation_energy": 7.7, "electron_affinity": 5.5}, "bottom": {"ionisation_energy": 7.71, "electron_affinity": 5.51}, "gap": 2.2}, "one-shot HSE06": {"top": {"ionisation_energy": 8.39, "electron_affinity": 4.58}, "bottom": {"ionisation_energy": 8.4, "electron_affinity": 4.59}, "gap": 3.81}, "HSE06": {"top": {"ionisation_energy": 8.46, "electron_affinity": 5.08}, "bottom": {"ionisation_energy": 8.47, "electron_affinity": 5.09}, "gap": 3.38}}}, "r²SCAN+rVV10_structure": {"about": "Coordinations are Hoppe's effective ones, with their weighted bond lengths. An anion's charge is Bader's, with its hydrogens'. A face's anions are those down to 1.2 Å under its outer layer of cations.", "space_group_within_0.05_A": "Pmn2_1", "its_cut_leaves_two_like_faces": true, "the_crystal": {"coordination": 6.0, "bond_A": 1.954, "bader_charge_e": 2.37, "anions": ["4 O on 3 cations at 1.95 Å, -1.18 e"]}, "layers_of_cations_from_the_top": {"coordination": [4.5, 5.7, 5.9, 5.9, 5.9, 5.9, 5.7, 4.5], "bond_A": [1.882, 1.938, 1.95, 1.951, 1.951, 1.95, 1.938, 1.882], "bader_charge_e": [2.28, 2.35, 2.36, 2.36, 2.36, 2.36, 2.35, 2.28]}, "spacings_between_them_A": [2.239, 2.335, 2.273, 2.315, 2.273, 2.335, 2.239], "their_changes_from_the_crystal's_percent": [-2.3, 1.9, -0.8, 1.0, -0.8, 1.9, -2.3], "each_face's_anions_and_any_foreign_ones_inside": {"top": ["1 O on 2 cations at 1.84 Å, -1.06 e", "1 O on 3 cations at 1.99 Å, -1.20 e"], "bottom": ["1 O on 2 cations at 1.84 Å, -1.06 e", "1 O on 3 cations at 1.99 Å, -1.20 e"]}, "cell_A": [[2.951, 0.0, 0.0], [0.0, 4.584, 0.0], [0.0, 0.0, 31.9]], "fractional_positions": {"O": "0.9998 0.3736 0.7813; 0.0000 0.7442 0.7262; 0.4998 0.2237 0.7075; 0.4999 0.8170 0.6527; 0.9999 0.3192 0.6357; 0.0002 0.7121 0.5800; 0.5001 0.2104 0.5639; 0.4999 0.8165 0.5080; 0.9999 0.3166 0.4920; 0.0001 0.7105 0.4361; 0.5001 0.2120 0.4200; 0.4998 0.8191 0.3642; 0.9998 0.3170 0.3473; 0.9997 0.7238 0.2925; 0.4999 0.2442 0.2738; 0.4997 0.8736 0.2187", "Ti": "0.4998 0.4834 0.7509; 0.9998 0.9937 0.6807; 0.4990 0.4977 0.6075; 0.9989 0.9994 0.5363; 0.4987 0.4994 0.4637; 0.9987 0.9977 0.3925; 0.4997 0.4938 0.3193; 0.9996 0.9835 0.2491"}}, "run_times": ["a crystal's r²SCAN+rVV10 relaxation in VASP, with steps from PET-MAD (6 atoms): 218 s on 8 vCPUs (AMD EPYC).", "a search of the faces with the learned potential PET-MAD, 2 runs (24 atoms): 140 to 198 s each on 16 vCPUs (AMD EPYC, Intel Xeon).", "a film's r²SCAN+rVV10 relaxation in VASP, with steps from PET-MAD (24 atoms): 770 s on 16 vCPUs (Intel Xeon).", "a film's single points in VASP, in r²SCAN+rVV10, r²SCAN, PBEsol and the LDA, with Bader's charges by critic2 (24 atoms): 592 s on 16 vCPUs (Intel Xeon).", "a film's one-shot HSE06 single point in VASP, after one in r²SCAN+rVV10 (24 atoms): 380 s on 16 vCPUs (AMD EPYC).", "a film's HSE06 single point in VASP, after one in r²SCAN+rVV10 (24 atoms): 6,587 s on 32 vCPUs (Intel Xeon).", "a crystal's single points in VASP, in r²SCAN+rVV10, r²SCAN, PBEsol and the LDA, with Bader's charges by critic2, 2 runs (6 atoms): 78 to 170 s each on 8 vCPUs (AMD EPYC, Intel Xeon).", "a crystal's one-shot HSE06 single point in VASP, after one in r²SCAN+rVV10, 2 runs (6 atoms): 182 to 351 s each on 8 vCPUs (AMD EPYC).", "a crystal's HSE06 single point in VASP, after one in r²SCAN+rVV10 (6 atoms): 1,736 s on 16 vCPUs (AMD EPYC).", "a crystal's HSE06 single point in VASP, after one in r²SCAN+rVV10 (6 atoms): 2,179 s on 32 vCPUs (AMD EPYC)."]}